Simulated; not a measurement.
{"formula": "SrLa2InO", "space_group": "P4/mmm", "property": "electric field gradients and quadrupole couplings", "method": {"name": "r²SCAN+rVV10", "program": "dft", "known_error": "In our tests on 74 crystals, 83 quadrupole couplings of various elements lay typically 10% from the measured ones, and within 25% four times in five, though small ones can be far off."}, "notes": ["The gradients are for atoms at rest. Vzz is the tensor's principal value of largest size. A coupling is the size of eQVzz/h, for the isotope's tabulated quadrupole moment Q (Stone, IAEA, INDC(NDS)-0833, 2021).", "Spin–orbit coupling is left out, which can move the gradients at and beside In. In our tests it moved some heavy elements' by next to nothing, and Bi's in Bi₂Se₃ by over half."], "caution": "Some of these results are doubtful; see the notes after them.", "values": {"sites": {"Sr": {"Vzz_1e21_V_per_m2": -2.87, "asymmetry": 0.0, "isotope": "87Sr", "quadrupole_coupling_size_MHz": 21.2, "highest_NQR_line_MHz": 3.53}, "La": {"Vzz_1e21_V_per_m2": -10.4, "asymmetry": 0.25, "isotope": "139La", "quadrupole_coupling_size_MHz": 51.9, "highest_NQR_line_MHz": 11.0}, "In": {"Vzz_1e21_V_per_m2": 0.52, "asymmetry": 0.0, "Vzz_axis": "along c", "isotope": "115In", "quadrupole_coupling_size_MHz": 9.74, "highest_NQR_line_MHz": 1.62}, "O": {"Vzz_1e21_V_per_m2": 0.78, "asymmetry": 0.0, "isotope": "17O", "quadrupole_coupling_size_MHz": 0.483, "highest_NQR_line_MHz": 0.145}}}, "structure": {"cell": {"a": 5.072, "c": 5.122}, "sites": [["Sr", "1a", 0, 0, 0], ["La", "2e", 0, 0.5, 0.5], ["In", "1c", 0.5, 0.5, 0], ["O", "1b", 0, 0, 0.5]], "relaxed_in": "r²SCAN+rVV10", "starting_structure": "a calculated one from the Alexandria database"}, "ground_state": {"method": "r²SCAN+rVV10", "program": "dft", "energy_above_hull_meV_per_atom": 20, "magnetic_order": "none"}, "notes_on_the_results": {"notes": ["By Löwdin's projections, In's p orbital along the axis of Vzz holds 0.79 electrons, and the two across it 0.85 each on average. These counts move charge from anions to cations, so they compare only between sites with like neighbours, and to about 0.03 electron. In our tests an imbalance of under 0.2 electron followed the gradient poorly.", "At Sr, La and O, a coarser mesh of k-points may change the gradient by up to a quarter, or by 0.04 × 10²¹ V/m² where it is small."]}, "run_times": {"this_property": ["r²SCAN+rVV10 single point with electric field gradients (5 atoms, 2,816 k-points): 11 s on 16 vCPUs (AMD EPYC).", "r²SCAN+rVV10 single point with electric field gradients (5 atoms, 1,400 k-points): 17 s on 4 vCPUs (AMD EPYC).", "r²SCAN+rVV10 single point (5 atoms, 686 k-points): 14 s on 4 vCPUs (AMD EPYC).", "Together these used 5.0 vCPU-minutes."]}}